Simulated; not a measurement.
{"property": "adsorption energy", "adsorbate": "C4F8", "adsorbate_name": "octafluorocyclobutane", "adsorbate_formula": "C4F8", "surface": "dried amorphous SiO₂, with strained, exposed Si and 1.4 free OH per nm²", "series": ["Adsorption of the fluorocarbons on dried amorphous SiO₂, with strained, exposed Si and 1.4 free OH per nm², changing the carbon frame", "Adsorption of C4F8 on amorphous SiO₂, changing how the surface is ended"], "definition": "The energy of the slab with one adsorbate, less those of the relaxed clean slab and the free adsorbate, so that a negative one means binding. It has no zero-point, thermal or spin–orbit term.", "method": "Plane-wave PAW DFT, with a dipole correction and Gaussian smearing of 0.01 eV, extrapolated to none. r²SCAN+rVV10 relaxed the slabs at a cutoff of 570 eV with the Γ point. rev-vdW-DF2, RPBE-D3, HSE06-D3 and ωB97M-V are self-consistent single points on those structures, at 510 eV (570 for ωB97M-V). D3 is the dftd3 library's, with zero damping for RPBE and Becke–Johnson damping for HSE06. The free adsorbate is in a box, at Γ, relaxed from a conformer that the learned potential OrbMol chose. The DFT code's cutoffs are the middle of a smooth edge, and its single points have its search for lower electronic states. The slab's runs have no spin, and that with the adsorbate was tested for a magnetic state.", "slab": "The slab was cut from a glass that the learned potential PET-MAD-S 1.6 quenched from the melt, and that r²SCAN+rVV10 relaxed to zero stress. Its lower part is held, and the cut bonds there are capped with H or OH. That potential chose which silanols to condense, and annealed the top, and r²SCAN+rVV10 then chose among several forms. Its cell has 58 O, 29 Si and 8 H, and one adsorbate on one side, which is 0.69 per nm².", "search": "The learned potential PET-MAD with D3 and another learned potential proposed poses from 240 starts and 48 further moves. DFT took a few steps in 10 trials, and went on to relax 4. The search was for the whole molecule, and didn't look for its reactions, whose products may lie much lower. Starts were put in contact, so a barrier may lie between the gas and a structure here.", "known_errors": "Against 14 measured energies of small molecules on hydroxylated silica, r²SCAN+rVV10 failed our check. It missed them by 0.51 eV on average (95% of their mean), mostly binding too strongly, and changes between like cases by 0.30 eV (326%). The other methods' errors in the energies were 83% in rev-vdW-DF2, 78% in RPBE-D3, 101% in HSE06-D3 and 93% in ωB97M-V. All but one of those cases set a powder against the best site of a small patch of glass, which has deep hollows and strained Si. They leave out additions across a Si–O bond, by a rule made after the first results. On quartz, the one crystal, r²SCAN+rVV10's error was 5%. None of those adsorbates had F. In 76 adsorptions of molecules on silicon and, less often, its oxide and nitride, mostly weak ones, the mean differences from our values corrected to CCSD(T) were 8% (0.05 eV) for r²SCAN+rVV10, 10% for rev-vdW-DF2, 12% for ωB97M-V, 15% for RPBE-D3 and 17% for HSE06-D3. In 70 random cases, two searches that were at least as thorough as this one differed by over 0.05 eV in five (by up to 1.2 eV, or about 50%), and in a sixth only one of them found a minimum with the molecule whole. So a lower structure is missed in a few per cent or more. In 25 cases, 1.3 to 2 times the area moved the energy by 0.02 eV on average (1%), and 0.19 at most. In 27 cases on nine crystalline faces, a slab half as thick again moved it by 0.01 eV on average (1%) and 0.08 at most, but on rutile TiO₂(110) the thickness moved it by up to 0.3 eV (12%). ", "notes": ["This is one patch of 1.5 nm² of one glass, whose sites differ from each other and from other patches'. It has strained small rings, and hollows about 5 Å deep. Its two silanols are a vicinal pair, with no hydrogen bond. One top Si is strongly flattened, and may be unusually reactive.", "The energies here count from a higher, metastable form."], "adsorption_energy_eV": {"r²SCAN+rVV10": -0.54, "rev-vdW-DF2": -0.34, "RPBE-D3": -0.18, "HSE06-D3": -0.35, "ωB97M-V": -0.53}, "agreement": "The 5 functionals agree on the sign. They span 0.36 eV, or 67% of r²SCAN+rVV10's value.", "in_r²SCAN+rVV10": {"geometry": {"about": "A bond here is a distance within 0.4 Å of the sum of two covalent radii, or 0.3 Å with H.", "binding": "No atom of it is within bonding distance of the surface, and it has no ordinary hydrogen bond.", "pair_that_comes_nearest_to_a_bond_ang": {"adsorbate F to surface Si": 2.88}, "height_of_its_lowest_F_over_the_outermost_O_ang": -0.21, "its_most_changed_bonds_free_and_adsorbed_ang": {"C–F": [[1.331, 1.342], [1.34, 1.333], [1.331, 1.334], [1.34, 1.337]]}, "largest_move_in_the_slab_but_for_H_ang": {"O": 0.18}, "shortest_distance_to_its_periodic_images_ang": 8.32}, "parts_of_the_energy_eV": {"straining_the_slab": 0.01, "straining_the_adsorbate": 0.02, "joining_the_two_in_those_shapes": -0.57}, "rVV10's_term_within_the_whole_eV": -0.34, "bader_charges_e": {"net_on_the_adsorbate's_atoms": -0.04}, "dipole_of_the_free_adsorbate_debye": 0.0, "shift_of_the_vacuum_level_on_adsorption_eV": -0.06, "other_relaxed_structures": [{"binding": "No atom of it is within bonding distance of the surface. It accepts 1 hydrogen bond.", "energy_from_the_same_zero_eV": -0.48}], "structure": {"about": "In Å, from the slab's nearest atom, with z along the outward normal.", "cell_ang": [[12.048, 0.0, 0.0], [-0.184, 12.041, 0.0], [0.0, 0.0, 31.0]], "adsorbate": ["F 0.40 3.46 3.97", "C 1.20 3.15 2.94", "F 2.48 3.15 3.33", "C 0.95 4.00 1.65", "F -0.11 4.81 1.74", "F 2.02 4.69 1.24", "C 0.66 2.68 0.83", "F 1.60 2.40 -0.07", "F -0.56 2.66 0.29", "C 0.79 1.84 2.16", "F -0.37 1.33 2.59", "F 1.74 0.91 2.15"], "nearest_atoms_of_the_slab": ["O 0.00 0.00 0.00", "H -0.95 -0.14 0.04", "O -2.54 4.46 -0.74", "O 2.88 4.61 -1.50", "Si 1.78 5.84 -1.39", "O 0.33 4.99 -1.28", "O 1.25 7.07 -0.38", "O 2.44 -0.63 -0.50", "Si -1.30 5.38 -1.32", "O -1.31 6.89 -0.63", "O 4.76 1.06 -0.24", "Si 0.90 -1.05 -0.85", "O -0.92 1.14 -3.08", "Si 4.04 -0.38 -0.65", "O 0.59 3.61 -3.52", "O -3.06 2.66 -2.59", "Si 3.97 4.03 -2.61", "Si -3.77 3.71 -1.58", "O 4.90 2.83 -2.05"]}}, "orbital_levels_from_the_vacuum_eV": {"about": "A thin slab's edges differ from a thick crystal's, and may be those of either face. An empty level within 1.2 eV of the vacuum is left out.", "r²SCAN+rVV10": {"clean_slab_over_the_whole_zone": {"highest_filled": -8.0, "lowest_empty": -2.19}, "free_adsorbate": {"highest_filled": -8.22, "lowest_empty": -1.9}, "with_the_adsorbate_on_the_mesh": {"highest_filled": -7.92, "lowest_empty": -2.12, "shares_of_those_on_the_adsorbate": [0.01, 0.15]}}, "HSE06": {"clean_slab_over_the_whole_zone": {"highest_filled": -8.93, "lowest_empty": -2.01}, "free_adsorbate": {"highest_filled": -9.23, "lowest_empty": -1.52}, "with_the_adsorbate_on_the_mesh": {"highest_filled": -8.85, "lowest_empty": -1.9, "shares_of_those_on_the_adsorbate": [0.01, 0.07]}}}, "runs_below": "They are those on the slab with its adsorbate, and any that ran out of memory. The references' had like inputs, and are left out with their warnings. The first steps were stopped after six on purpose, which the DFT code can call a failure.", "run_times": ["relaxations with a learned potential, and not DFT (107 atoms): 24 s on one shared H100.", "search for poses with the learned potential PET-MAD-S 1.6.0 and D3 (107 atoms): 1,710 s on 16 vCPUs (AMD EPYC).", "r²SCAN+rVV10 first steps from several poses in the DFT code, 3 runs (107 atoms): 198 to 445 s each on 8 vCPUs (AMD EPYC, Intel Xeon).", "r²SCAN+rVV10 relaxation, 4 runs (107 atoms): 49 to 181 s each on 8 vCPUs (AMD EPYC, Intel Xeon).", "r²SCAN+rVV10 single point, 2 runs (107 atoms): 191 to 367 s each on 8 vCPUs (Intel Xeon).", "rev-vdW-DF2 and RPBE single points (107 atoms): 70 s on 8 vCPUs (Intel Xeon).", "HSE06 single point (107 atoms): 829 s on 8 vCPUs (Intel Xeon).", "run in the DFT code that needed more memory: 280 s on 8 vCPUs (AMD EPYC).", "ωB97M-V single point (107 atoms): 479 s on 16 vCPUs (Intel Xeon)."]}